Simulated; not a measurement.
{"formula": "CaIr4Ga6", "space_group": "I-42m", "property": "plasma frequency and Fermi velocity", "method": {"name": "r²SCAN", "program": "The DFT code and BoltzTraP2 26.3.1", "known_error": "In our tests on 28 metals, its plasma frequencies missed the measured ones by 13% in the median and were mostly too high, most of all in the magnets Fe and FeSn, at 1.7 and 2.6 times the measured."}, "notes": ["BoltzTraP2 interpolated the bands from 1639 irreducible k-points. The sums over the Fermi surface are at 300 K, without spin–orbit coupling. The plasma frequency is Drude's, unscreened. All electrons are taken to have one mean free path λ, which isn't calculated. Correlations that make electrons heavier are left out."], "values": {"plasma_frequency_eV": 2.53, "rms_fermi_velocity_1e5_m_per_s": 2.88, "resistivity_times_mean_free_path_1e-16_ohm_m2": 25.2, "lowest_plasma_frequency_eV": 2.3, "highest_plasma_frequency_eV": 2.92, "resistivity_times_mean_free_path_along_best_axis_1e-16_ohm_m2": 20.0, "resistivity_times_mean_free_path_along_worst_axis_1e-16_ohm_m2": 28.9}, "structure": {"cell": {"a": 6.541, "c": 9.274}, "sites": [["Ca", "2a", 0, 0, 0], ["Ir", "8i", 0.1765, 0.1765, 0.4165], ["Ga", "4c", 0, 0.5, 0], ["Ga", "8i", 0.178, 0.178, 0.7034]], "relaxed_in": "r²SCAN", "starting_structure": "a calculated one from the Alexandria database"}, "ground_state": {"method": "r²SCAN", "program": "dft", "energy_above_hull_meV_per_atom": 100, "magnetic_order": "none"}, "notes_on_the_results": {"notes": ["The plasma frequency is 2.30 eV in the ab plane and 2.92 along c, with a root mean square of 2.53. On their own k-mesh, these sums have 0.53 states per eV and atom at the Fermi level.", "The resistivity times λ is 28.9 × 10⁻¹⁶ Ω m² in the ab plane and 20.0 along c, with a harmonic mean of 25.2."]}, "run_times": {"this_property": ["r²SCAN single point with band energies (11 atoms, 6×6×6 k-mesh, bands at 40 k-points): 17 s on 4 vCPUs (AMD EPYC).", "r²SCAN single point with band energies, 8 runs (11 atoms, 6×6×6 k-mesh): from 16 s (bands at 102 k-points) to 94 s (bands at 1,639 k-points) on 16 vCPUs, summing to 4.7 min.", "BoltzTraP2, band interpolation and Boltzmann transport, 5 runs (11 atoms, 4 bands): from 2 s (102 irreducible k-points) to 19 s (1,639 irreducible k-points) on 4 vCPUs (AMD EPYC), summing to 32 s.", "Together these used 78 vCPU-minutes."]}}